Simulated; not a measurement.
{"formula": "Sr3Cu2O7", "space_group": "I4/mmm", "property": "magnetic moments under pressure", "method": {"name": "r²SCAN, from cells of slightly less and more volume with the shape and atoms relaxed, at 0 K", "program": "dft", "known_error": "In our tests of r²SCAN on three strongly magnetic metals, the net moment's fall with pressure was within 12% of the measured one in two of them, but three times too small in YFe₂, and in 29 crystals whose d ln m/d ln V was 1 or more, another meta-GGA found no magnetic order in half, and typically differed by a factor of two in the rest."}, "notes": ["The remaining notes are on the crystal's structure and ground state.", "Without a U, r²SCAN can turn an insulating oxide or halide with moments into a metal.", "r²SCAN can give a metal moments that are too large, or that the real one lacks, and can choose the wrong order."], "caution": "The crystal's structure or ground state is in some doubt; see the notes after the results.", "structure": {"cell": {"a": 3.853, "c": 19.786}, "sites": [["Sr", "2a", 0, 0, 0], ["Sr", "4e", 0, 0, 0.1809], ["Cu", "4e", 0, 0, 0.4027], ["O", "2b", 0, 0, 0.5], ["O", "4e", 0, 0, 0.3071], ["O", "8g", 0, 0.5, 0.0949]], "relaxed_in": "r²SCAN", "starting_structure": "a calculated one from the Alexandria database"}, "values": {"log_moment_slope_with_log_volume": null, "hydrostatic_bulk_modulus_GPa": 126}, "ground_state": {"method": "r²SCAN", "program": "dft", "energy_above_hull_meV_per_atom": 75, "magnetic_order": "ferromagnetic", "kind_of_order_is_decided_in_this_method": false}, "notes_on_the_results": {"notes": ["With 2% less and more volume (steps of 0.02 in ln V), and the shape and atoms relaxed, in the same magnetic order, the pressure changes by +2.65 and −2.41 GPa, which is a bulk modulus of 126 GPa. Each 1% of volume changes a by 0.35% and c by 0.31%.", "The moments are too weak for a slope, at 0.025 μB per atom. From the squeezed cell to the stretched one, the integral of the spin density's size is 0.012, 0.025 and 0.031 μB per atom.", "The remaining notes are on the crystal's structure and ground state.", "The magnetic order is undecided, since the lowest states are too close to rank with confidence."]}, "run_times": {"this_property": ["r²SCAN relaxation in a fixed cell, 6 runs (12 atoms, 675 k-points, spin-polarised): from 14 s (2 steps) to 27 s (4 steps) on 16 vCPUs (AMD EPYC), summing to 2.1 min."]}}